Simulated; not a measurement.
{"series": "A vacancy on P's site in InP, at each charge, as a scatterer of heat", "what_changes": "the charge", "about": "These values are gathered from the members' own records, and the series may have further members that aren't given here. A pair of members is compared in the methods that have both. The methods disagree on it if two put it in opposite orders, each by more than any stated margin, and it's otherwise too close to tell if one is within that margin. Signs are counted likewise. A percentage is null where the mean size is within the margin. Agreement between methods doesn't show that they're right.", "quantities": [{"quantity": "the thermal resistivity that 1e20 defects per cm³ add at 300 K, in m K/kW", "methods_and_checks": ["Each value is from VASP's force constants in that method, our T-matrix for one defect, and phono3py's Boltzmann equation, with our own sum over the three lowest branches. HSE06 and PBEsol take part of their force constants from r²SCAN, so the three aren't independent. Scattering by free carriers is left out, and for dopants that give them the measured added resistivity is typically four times r²SCAN's. For other impurities r²SCAN's is typically off by a factor of 1.6, either way. Both missed our pass mark of 1.5. Defects nearly always lower the conductivity, so the tally of signs says little here."], "members": [{"member": "a charge of +3", "r²SCAN": 47.9, "HSE06": 44.4, "PBEsol": 53.1}, {"member": "a charge of +1", "note": "It's rough in PBEsol, for a reason that its own record gives.", "r²SCAN": 55.4, "HSE06": 51.8, "PBEsol": 66.8}], "agreement": {"all methods": {"on_each_member's_sign": {"agree": 2, "disagree": 0}, "on_each_pair's_order": {"agree": 1, "disagree": 0}}, "HSE06 against r²SCAN": {"on_each_member's_sign": {"agree": 2, "disagree": 0}, "on_each_pair's_order": {"agree": 1, "disagree": 0}, "mean_difference": -3.55, "mean_absolute_difference_as_percent_of_the_mean_size": 6.9, "mean_absolute_difference_in_changes_between_members_as_percent_of_their_mean_size": 1.3}, "PBEsol against r²SCAN": {"on_each_member's_sign": {"agree": 2, "disagree": 0}, "on_each_pair's_order": {"agree": 1, "disagree": 0}, "mean_difference": 8.3, "mean_absolute_difference_as_percent_of_the_mean_size": 16.1, "mean_absolute_difference_in_changes_between_members_as_percent_of_their_mean_size": 82.7}}}, {"quantity": "the fall in the conductivity, as a mean over directions, at 300 K with 1e20 defects per cm³, in per cent", "methods_and_checks": ["Each value is from VASP's force constants in that method, our T-matrix for one defect, and phono3py's Boltzmann equation, with our own sum over the three lowest branches. HSE06 and PBEsol take part of their force constants from r²SCAN, so the three aren't independent. Scattering by free carriers is left out, and for dopants that give them the measured added resistivity is typically four times r²SCAN's. For other impurities r²SCAN's is typically off by a factor of 1.6, either way. Both missed our pass mark of 1.5. Defects nearly always lower the conductivity, so the tally of signs says little here."], "members": [{"member": "a charge of +3", "r²SCAN": 75.2, "HSE06": 75.7, "PBEsol": 73.6}, {"member": "a charge of +1", "note": "It's rough in PBEsol, for a reason that its own record gives.", "r²SCAN": 77.9, "HSE06": 78.4, "PBEsol": 77.8}], "agreement": {"margin": 1.0, "all methods": {"on_each_member's_sign": {"agree": 2, "disagree": 0}, "on_each_pair's_order": {"agree": 1, "disagree": 0}}, "HSE06 against r²SCAN": {"on_each_member's_sign": {"agree": 2, "disagree": 0}, "on_each_pair's_order": {"agree": 1, "disagree": 0}, "mean_difference": 0.5, "mean_absolute_difference_as_percent_of_the_mean_size": 0.7, "mean_absolute_difference_in_changes_between_members_as_percent_of_their_mean_size": 0.0}, "PBEsol against r²SCAN": {"on_each_member's_sign": {"agree": 2, "disagree": 0}, "on_each_pair's_order": {"agree": 1, "disagree": 0}, "mean_difference": -0.85, "mean_absolute_difference_as_percent_of_the_mean_size": 1.1, "mean_absolute_difference_in_changes_between_members_as_percent_of_their_mean_size": 55.6}}}]}